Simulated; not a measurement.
{"fragment": "BH", "formula": "BH", "covered_by": "B*, 26 in the cell, or 23.2 a nm²", "face": "Mo(110)", "about": "Part of a network of reactions for the thermal atomic layer deposition of Mo on itself. The slab was cut from the crystal at rev-vdW-DF2's lattice (a = 3.149 Å), and is 6.7 Å thick, with its lowest 50% of atoms held. In rev-vdW-DF2's tests of this slab with Cl, CO and an adatom, a finer k-mesh than the energies' moved an energy of adsorption by up to 0.03 eV (1.5%), a wider cell (where the site was the same) by 0.02 eV (0.8%), and more held layers by 0.02 eV (0.9%), where the percentages are of those energies' mean size. ", "method": "Plane-wave PAW DFT in our DFT code. rev-vdW-DF2 made the structures and vibrations, from starts that learned potentials proposed, and r²SCAN+rVV10, optB88-vdW and RPBE are single points on those structures. optB88-vdW is close kin to rev-vdW-DF2, so their agreement shows little. RPBE has no dispersion, so it binds large fragments too weakly, to the slab and to each other. A star marks what is adsorbed. Energies are electronic, with no zero-point energy unless they say so. PET-MAD ran with D3 dispersion. The slab is Mo64, with its lowest 32 atoms held, in a cell of 1.12 nm² by 22.5 Å, with a dipole correction. Its k-mesh is 2×2 shifted for structures and 3×3 for energies, which are extrapolated from a Gaussian smearing of 0.2 eV. Each energy had a search for lower electronic states. rev-vdW-DF2's also tested for a magnet, and the other methods have spin only where it found one. In a bond or a structure the slab's atoms are marked (s) and the layer's (l), and z is from the slab's highest atom under the layer alone. Atoms count as bonded within 1.22 times the sum of their covalent radii plus 0.1 Å, and hollows of different stacking aren't told apart. Wavenumbers are with the slab held still, so by the reduced mass the stretch of a bond to one of its atoms is too low, by up to about half where that atom is much the lighter. The layer is held still too, so the stretch of a heavy atom's bond to one of its light atoms can be several times too low. The layer serves as the surface. Its atoms stay near their places in the lowest arrangement found in which all touch the slab, and none of the slab's moves by over about 1.8 Å. Each energy is taken against that layer alone. Whatever the equation names is added to the whole layer. Whether such a layer would form, or last at a process's temperature, isn't tested here.", "the_layer_alone_in_rev-vdW-DF2": {"copies_by_their_bonds": {"B to 3 Mo": 22, "B to 4 Mo": 4}, "contacts_of_bonding_length_between_copies": {"B–B": 40}}, "known_errors": ["Against 9 binding energies of H, O and small molecules on Ru, Rh and Ir, derived from measurements, the mean absolute error was 0.33 eV (29% of the mean size) in rev-vdW-DF2, 0.49 (43%) in r²SCAN+rVV10, 0.33 (29%) in optB88-vdW and 0.29 (25%) in RPBE. In rev-vdW-DF2, all of them were too strong. RPBE's error is mostly that of NH₃ and two alkanes, which it binds too weakly or not at all. In rev-vdW-DF2, 7 differences between them of over 0.2 eV (0.61 on average) were 25% off, and 100% had the right sign. So rev-vdW-DF2 missed our pass mark (0.2 eV and 25%, with differences under 50% off and 85% right in sign). Trends between faces are barely tested. No measured case had a halogen, a precursor or a large ligand, or was on Mo or a compound.", "That check is of clean faces. Among spectators only two values were checked, water's binding among O on Ru and CO's barrier to burning among O on Rh (with 0.44 of a layer, against the measured 0.5), and the mean absolute error was 0.18 eV (20% of the mean size) in rev-vdW-DF2, 0.33 (37%) in r²SCAN+rVV10, 0.18 (21%) in optB88-vdW and 0.27 (30%) in RPBE. These are too few for a pass.", "A lower arrangement may exist. A fragment that is no step's reactant has seldom had such a start.", "Of 161 random states and tops on covered faces, a search twice as long from another seed found one lower by over 0.1 eV for 29 (18%), by 1.12 eV at most, and only a higher one for 25. It found one for 1 of the 2 that had none.", "In 14 random cases with no spin in the narrower cells, VASP's r²SCAN+rVV10 gave the saddles' heights over their two ends within 0.008 eV of this program's on average (1.0% of their mean size), and 0.04 eV at worst."], "search": "The learned potential PET-MAD relaxed 32 starts, and then 16 changes to the lowest. Another learned potential relaxed the lowest again, with more starts. DFT relaxed 3 of the proposed structures.", "reaction": "BH3(g) → BH* + H2(g)", "its_energy_eV": {"covered": {"rev-vdW-DF2": -2.08, "r²SCAN+rVV10": -2.17, "optB88-vdW": -1.87, "RPBE": -1.9, "range": "0.30 eV, 15% of their mean size (0.30 eV without RPBE)", "signs": "agree"}, "clean": {"rev-vdW-DF2": -1.66, "r²SCAN+rVV10": -1.8, "optB88-vdW": -1.51, "RPBE": -1.36}}, "rise_from_the_clean_face_eV": {"rev-vdW-DF2": -0.42, "r²SCAN+rVV10": -0.37, "optB88-vdW": -0.35, "RPBE": -0.55, "range": "0.20 eV, 47% of their mean size (0.07 eV without RPBE)", "signs": "agree"}, "in_rev-vdW-DF2": {"bonded": "B to 6 B and 1 Mo", "bonded_on_the_clean_face": "B to 4 Mo; H to 1 Mo", "bonds_to_the_slab_Å": {"B1–B(l)": [1.9, 1.9, 1.95, 1.95, 1.95, 1.95], "B1–Mo(s)": [2.7]}, "own_bonds_Å": {"B1–H2": 1.2}, "bader_charge_e": 0.36, "bader_charges_e": {"B1": 0.9, "H2": -0.54}, "work_function_eV": {"the_layer_alone": 5.95, "with_it": 5.75}, "wavenumbers_cm-1": "299 350 495 821 844 2551", "structure_Å": "B1 0.00 0.00 2.39; H2 0.00 0.00 3.59; Mo(s) 0.00 0.00 -0.31; B(l) 1.58 0.76 1.55; B(l) 0.19 1.75 1.55; B(l) -0.19 -1.75 1.55; B(l) -1.58 -0.76 1.55; B(l) 1.29 -0.91 1.33; B(l) -1.29 0.91 1.33"}, "run_times": ["a search for a fragment's layers with the learned potential PET-MAD (90 atoms): 1,291 s on 16 vCPUs (AMD EPYC).", "anneals by molecular dynamics, and relaxations with a learned potential, and not DFT (90 atoms): 108 s on one shared H100.", "relaxations with a learned potential, and not DFT, 2 runs (90 to 92 atoms): 1 to 5 s each on one shared H100.", "rev-vdW-DF2 relaxation of a slab in our DFT code, 7 runs (90 to 92 atoms): 45 to 89 s each on 16 vCPUs (AMD EPYC).", "rev-vdW-DF2 single point on a slab in our DFT code, with a search for lower electronic states, 3 runs (90 to 92 atoms): 88 to 959 s each on 16 vCPUs (AMD EPYC, Intel Xeon).", "a search for a fragment's poses with the learned potential PET-MAD (92 atoms): 168 s on 16 vCPUs (Intel Xeon).", "r²SCAN+rVV10 single point on a slab in our DFT code, with a search for lower electronic states, 2 runs (90 to 92 atoms): 134 to 150 s each on 16 vCPUs (AMD EPYC).", "optB88-vdW single point on a slab in our DFT code, with a search for lower electronic states, 2 runs (90 to 92 atoms): 36 to 153 s each on 16 vCPUs (AMD EPYC, Intel Xeon).", "RPBE single point on a slab in our DFT code, with a search for lower electronic states, 2 runs (90 to 92 atoms): 41 to 77 s each on 16 vCPUs (AMD EPYC, Intel Xeon).", "rev-vdW-DF2 force constants of an adsorbate by finite differences in our DFT code (92 atoms): 484 s on 16 vCPUs (Intel Xeon)."]}